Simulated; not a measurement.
{"formula": "HfZrSeS5", "space_group": "Pm", "property": "piezoelectric response", "method": {"name": "r²SCAN+rVV10, from the Berry phases and stresses of strained cells, the Born charges and the vibrations at Γ, at 0 K, with the response to a field in r²SCAN", "program": "dft", "known_error": "In our tests of r²SCAN on three crystals like wurtzite, d₃₃ was 2 to 20% from the measured one, and a soft crystal's coefficients, or those whose electrons' and atoms' parts largely cancel, can be much further off."}, "notes": ["The coefficients are the independent ones of one domain, in Voigt's notation, with x along a and y in the plane of a and b. e is for a held strain, and d for a free crystal. Both change sign in the inverted crystal.", "The values leave out spin–orbit coupling.", "The remaining notes are on the crystal's structure and ground state.", "The gap in r²SCAN+rVV10 is typically 20 to 30% too narrow, by our tests."], "caution": "The crystal's structure or ground state is in some doubt; see the notes after the results.", "values": {"largest_longitudinal_e_C_per_m2": 0.32, "largest_longitudinal_d_pC_per_N": 3.0, "largest_shear_d_pC_per_N": 3.9, "size_of_hydrostatic_d_pC_per_N": 2.7, "largest_longitudinal_g_mV_m_per_N": 31.8, "largest_thickness_coupling_k2_percent": 1.0, "largest_shear_thickness_coupling_k2_percent": 0.4, "largest_clamped_film_e31f_C_per_m2": 0.12, "largest_harvesting_figure_GPa": 0.12, "e_C_per_m2": {"e11": 0.32, "e12": 0.04, "e13": 0.01, "e15": 0.0, "e24": 0.07, "e26": -0.01, "e31": 0.03, "e32": 0.01, "e33": 0.07, "e35": 0.0}, "d_pC_per_N": {"d11": 3.0, "d12": -0.2, "d13": -0.6, "d15": 0.1, "d24": 3.7, "d26": -0.6, "d31": 0.1, "d32": -0.1, "d33": 1.5, "d35": -0.9}, "elastic_constants_GPa": {"C11": 111, "C12": 24.7, "C13": 13.3, "C22": 157, "C23": 16.1, "C33": 49.3, "C44": 18.2, "C55": 7.5, "C66": 32.8, "C15": 0.1, "C25": 1.1, "C35": 2.1, "C46": 2.0}}, "structure": {"cell": {"a": 5.131, "b": 3.636, "c": 9.22, "beta": 97.88}, "sites": [["Hf", "1a", 0, 0, 0], ["Zr", "1b", 0.4267, 0.5, 0.6975], ["Se", "1a", 0.1695, 0, 0.504], ["S", "1a", 0.4755, 0, 0.9024], ["S", "1a", 0.6064, 0, 0.5358], ["S", "1b", 0.246, 0.5, 0.1679], ["S", "1b", 0.8415, 0.5, 0.171], ["S", "1b", 0.9516, 0.5, 0.7989]], "relaxed_in": "r²SCAN+rVV10", "starting_structure": "a calculated one, made by putting other elements into a structure from the Materials Project or the Crystallography Open Database and relaxing it with the learned potential PET-OMat"}, "ground_state": {"method": "r²SCAN+rVV10", "program": "dft", "energy_above_hull_meV_per_atom": 10, "magnetic_order": "none"}, "notes_on_the_results": {"notes": ["The longitudinal e is largest in size along a, at +0.32 C/m². Of that, +0.03 comes from the electrons with the atoms held, and +0.29 from the atoms' shifts, to which the vibration at 415 cm⁻¹ (76% S and 19% Se, by kinetic energy) gives +0.26.", "A plate's most nearly longitudinal thickness vibration has a coupling k² of up to 1.0%, with the plate's normal along (x, y, z) = (0.99, 0.00, 0.10). Along it, the static permittivity with the cell held is 10.6, and the stiffness against stretching is 110 GPa. A shear thickness vibration's k² is up to 0.4%, with the normal along (x, y, z) = (−0.53, 0.00, 0.85). Its motion is along (x, y, z) = (0.67, 0.00, 0.74), with an e of 0.09 C/m² in size and a stiffness at zero field of 28.4 GPa. The static permittivity along that normal is 7.2.", "In a film that its substrate holds in the plane, the transverse coefficient e₃₁,f, which is the charge on its faces for a stretch in the plane, is up to 0.12 C/m² in size, with the film's normal along (x, y, z) = (0.53, 0.85, 0.00). With that normal, e₃₁,f is +0.12 C/m² for a stretch along (x, y, z) = (0.84, −0.53, −0.11), against −0.01 for one across that. Of the +0.12, +0.02 comes from the electrons with the atoms held, and +0.10 from the atoms' shifts, to which the vibration at 415 cm⁻¹ (76% S and 19% Se, by kinetic energy) gives +0.08. The harvesting figure e₃₁,f²/ε is up to 0.12 GPa, with the normal along (x, y, z) = (−0.56, 0.82, 0.13), where the film's relative permittivity is 13.6.", "In size, the largest longitudinal d is 3.0 pC/N, along a. The largest voltage coefficient g of a plate with electrodes on its faces, which is d over the free crystal's permittivity, both along its normal, is 31.8 mV m/N, along a. The largest shear coefficient of any cut is 3.9 pC/N in size, with the field along (x, y, z) = (−0.78, 0.39, 0.49), and the shear in a plane that contains the field. The hydrostatic coefficient, which is the polarisation that an equal pressure on all sides gives, is 2.7 pC/N in size.", "The remaining notes are on the crystal's structure and ground state.", "The crystal's relaxation moved far from the starting structure."]}, "run_times": {"this_property": ["r²SCAN+rVV10 finite-difference Γ-point phonons with their ground state (8 atoms, 150 k-points): 97 s on 16 vCPUs (AMD EPYC).", "r²SCAN DFPT permittivity and Born charges with their ground state (8 atoms, 150 k-points, 585-point k-mesh for the density and further k-points of its own for the field's response): 1.8 min on 16 vCPUs (Intel Xeon).", "r²SCAN+rVV10 single point with Berry-phase polarisation, 5 runs (8 atoms, 252 k-points): 22 to 54 s each on 4 vCPUs, summing to 2.5 min.", "r²SCAN+rVV10 single point with Berry-phase polarisation, 4 runs (8 atoms, 252 k-points): 13 to 18 s each on 16 vCPUs (AMD EPYC), summing to 59 s.", "Together these used 79 vCPU-minutes."]}}